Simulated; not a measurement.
{"material": "CuAl₂ on AlGaN₂(000-1)", "family": "contacts to nitride semiconductors", "design": {"semiconductor": "AlGaN2", "face": "(000-1)", "contact": "CuAl2"}, "name": "CuAl₂ on AlGaN₂(000-1)", "semiconductor": "AlGaN2", "semiconductor_face": "(000-1)", "contact": "CuAl2", "contact_structure": "relaxed from COD 9012196", "contact_space_group": "I4/mcm", "spin": "none, so any magnetic order is left out", "terminating_element": null, "segregated_element": null, "method": "Periodic cells of alternating semiconductor and contact, each with two interfaces and its own orientation of the contact, which takes the strain. The learned potential PET-MAD chose each cell's endings and arrangement. Our DFT code then relaxed all but the semiconductor's middle in r²SCAN (PAW, 480 eV). A barrier joins r²SCAN's Fermi level to the bulk's HSE06 band edges through the electrostatic potential in that middle, with spin–orbit coupling in the valence edge. It is the named face's, and the interface energy is the mean of that face's and the opposite one's. The interface energy is against the bulk semiconductor and the strained contact, whose strain energy is the learned potential's, at the chemical potentials given, which are in the middle of any range that is left free, and against the pure element for any added atoms. That with no reservoir has each cell at the potentials that favour it least, of those that the two crystals allow with the difference between the two mixed elements held as given. A relaxation has settled once its forces are under 0.12 eV/Å and the next step promises under 0.03 eV, or once they are under 0.35 eV/Å and two steps have gained under 0.03 eV.", "check_against_measurements": {"summary": "This method failed its comparison with measurements on such contacts. Against published electron barriers of 13 contacts on GaN and AlN, it was 1.16 eV off (root mean square), though studies of n-type and p-type layers differ by more than that among themselves. Within one study, the difference between two contacts was 1.00 eV off, which is worse than the 0.42 eV of predicting none. AlGaN₂, BN, most compounds and interface energies are unchecked. That comparison came before the search was made to favour stoichiometric faces, and a rerun of most of its cases was still worse than predicting none. The calculated gaps of GaN and AlN are 3.15 and 5.61 eV, against a measured 3.43 (Liu et al., MRS Proceedings) and 6.02 (Physical Review B 82, 075208, 2010). So these values are this method's, and aren't known to be a real contact's.", "properties": {}}, "notes": ["with one cell, the barrier is that of the arrangement found, and another search could give a different one", "across this face the ordered alloy is a stack of pure planes, and each face is tried with only three of its four endings, so which parent compound's layer the contact meets, and a surplus of up to a plane, needn't be a preference", "on this polar face the barrier is rough, as the potential's slope in the semiconductor's middle is followed in a straight line to the face", "every interface is clean and at 0 K; the search lets the outer 3 to 4 Å of each crystal mix, which for a reactive metal can take up most or all of the contact, as that may be only 11 Å thick", "the search is short and can miss the lowest arrangement, and the barriers have no image lowering or band bending", "the k-mesh is shifted to leave out the zone's centre, so states at a band's very edge aren't sampled; a negative barrier means that the Fermi level lies in the band, and its size is rough", "VASP supplied the band edges' small steps from the k-mesh to the true extrema, and the spin–orbit shift", "the two mixed elements' chemical potentials differ as the energies of formation of AlN and GaN do, or as nearly as the contact allows", "in choosing the cells, any more or less N than a stoichiometric face has was priced at whichever end of the semiconductor's range of chemical potentials favours it least", "AlGaN₂ is an ordered crystal, which stands for the alloy with equal parts", "the search could add or remove outer atoms, so the element that meets the contact needn't be the one that usually ends this face"], "electron_barrier_eV": 1.15, "hole_barrier_eV": 3.03, "hse06_band_gap_eV": 4.18, "interface_energy_J_per_m2": 0.63, "interface_energy_with_no_reservoir_J_per_m2": 0.63, "values_are": "means over the cells", "cells_without_a_result": 0, "barrier_standard_error_eV": 0.27, "barrier_standard_error_is": "from the 0.27 eV by which such a contact's cells usually scatter", "chemical_potentials_against_the_elements_eV": {"Al": -0.24, "Ga": 0.0, "N": -2.15, "Cu": 0.0}, "cells": [{"contact_face": "(110)", "contact_strains_percent": [0.1, -1.8], "area_angstrom2": 60.0, "formula": "Al69Cu19Ga28N63", "electron_barrier_eV": 1.15, "hole_barrier_eV": 3.03, "interface_energy_J_per_m2": 0.63, "rough_electron_barrier_at_the_opposite_face_eV": 1.13, "k_mesh": [4, 4, 1], "largest_force_eV_per_angstrom": 0.038, "relaxation_settled": true, "thickest_mixed_layer_angstrom": 0.0, "contact_atoms": 53, "contact_atoms_over_3.6_angstrom_from_the_semiconductors": 35, "structure_from_the_learned_potential": {"lattice_angstrom": [[6.291, 5.448, 0.0], [-7.864, 2.724, 0.0], [1.792, 0.262, 35.708]], "species": ["Al", "Al", "Al", "Al", "Al", "Al", "Al", "Al", "Al", "Cu", "Cu", "Cu", "Cu", "Cu", "Al", "Al", "Cu", "Al", "Cu", "Al", "Al", "Al", "Al", "Al", "N", "N", "N", "N", "N", "N", "N", "Al", "Al", "Ga", "Ga", "Ga", "Ga", "Ga", "N", "N", "N", "N", "N", "N", "N", "Ga", "Ga", "Al", "Al", "Al", "Al", "Al", "Al", "Al", "N", "N", "N", "N", "N", "N", "N", "Ga", "Ga", "Ga", "Ga", "Ga", "Ga", "Ga", "N", "N", "N", "N", "N", "N", "N", "Al", "Al", "Al", "Al", "Al", "Al", "Al", "N", "N", "N", "N", "N", "N", "N", "Ga", "Ga", "Ga", "Ga", "Ga", "Ga", "Ga", "N", "N", "N", "N", "N", "N", "N", "Al", "Al", "Al", "Al", "Al", "Al", "Al", "N", "N", "N", "N", "N", "N", "N", "Ga", "Ga", "Ga", "Ga", "Ga", "Ga", "Ga", "N", "N", "N", "N", "N", "N", "N", "Al", "Al", "Al", "Al", "Al", "Al", "Al", "N", "N", "N", "N", "N", "N", "N", "Al", "Al", "Al", "Al", "Al", "Al", "Al", "Cu", "Cu", "Cu", "Cu", "Cu", "Cu", "Al", "Al", "Al", "Al", "Al", "Al", "Al", "Al", "Al", "Al", "Al", "Al", "Cu", "Cu", "Cu", "Cu", "Cu", "Cu", "Al", "Al", "Al"], "cartesian_positions_angstrom": [[-1.72, 7.503, -15.326], [-3.284, 3.078, -15.292], [0.924, 6.653, -15.317], [-0.665, 2.122, -15.288], [-3.84, 5.776, -15.318], [1.435, 3.95, -15.265], [-5.903, 3.978, -14.436], [-1.178, 4.842, -13.903], [3.499, 5.722, -13.896], [-1.967, 2.585, -13.124], [-0.404, 7.084, -13.042], [-0.373, 0.733, -13.149], [-3.579, 4.441, -13.04], [1.163, 5.278, -13.038], [-2.762, 6.672, -12.934], [-4.341, 2.149, -12.969], [2.743, 3.52, -12.655], [0.375, 3.003, -12.831], [-5.96, 3.85, -12.104], [0.026, 5.472, -10.594], [-1.598, 2.706, -10.567], [-0.005, -0.015, -10.585], [-3.19, 5.42, -10.471], [3.123, 5.406, -10.531], [-0.029, 3.652, -9.958], [-6.306, 3.635, -9.888], [-1.573, 6.338, -9.988], [-1.593, 0.884, -9.994], [1.586, 6.336, -9.899], [-3.117, 3.63, -9.862], [3.16, 3.647, -9.817], [-4.685, 2.722, -10.298], [1.593, 2.776, -10.322], [-1.568, 6.352, -7.962], [-1.578, 0.9, -7.966], [-3.123, 3.634, -7.882], [1.576, 6.334, -7.898], [3.162, 3.643, -7.848], [1.559, 2.736, -7.291], [-4.716, 2.72, -7.294], [6.274, 5.436, -7.304], [-0.009, 5.449, -7.292], [-1.562, 2.703, -7.289], [-3.125, 5.45, -7.272], [3.155, 5.462, -7.267], [-6.306, 3.63, -7.855], [-0.022, 3.644, -7.928], [-4.716, 2.722, -5.37], [-3.135, 5.448, -5.362], [-1.566, 2.716, -5.373], [-0.004, 5.449, -5.373], [-0.007, -0.006, -5.378], [1.567, 2.729, -5.368], [3.152, 5.455, -5.361], [-6.294, 3.631, -4.834], [3.146, 3.63, -4.825], [-3.143, 3.627, -4.825], [-1.57, 6.357, -4.816], [-1.568, 0.906, -4.815], [-0.003, 3.634, -4.821], [1.57, 6.355, -4.823], [-6.291, 3.632, -2.846], [3.145, 3.632, -2.846], [-3.145, 3.632, -2.846], [-1.573, 6.356, -2.846], [-1.573, 0.908, -2.846], [0.0, 3.632, -2.846], [1.573, 6.356, -2.846], [-4.718, 2.724, -2.178], [-3.145, 5.448, -2.178], [-1.573, 2.724, -2.178], [0.0, 5.448, -2.178], [0.0, 0.0, -2.178], [1.573, 2.724, -2.178], [3.145, 5.448, -2.178], [-4.718, 2.724, -0.286], [-3.145, 5.448, -0.286], [-1.573, 2.724, -0.286], [0.0, 5.448, -0.286], [0.0, 0.0, -0.286], [1.573, 2.724, -0.286], [3.145, 5.448, -0.286], [-6.291, 3.632, 0.286], [3.145, 3.632, 0.286], [-3.145, 3.632, 0.286], [-1.573, 6.356, 0.286], [-1.573, 0.908, 0.286], [0.0, 3.632, 0.286], [1.573, 6.356, 0.286], [-6.291, 3.632, 2.252], [3.145, 3.632, 2.252], [-3.145, 3.632, 2.252], [-1.573, 6.356, 2.252], [-1.573, 0.908, 2.252], [0.0, 3.632, 2.252], [1.573, 6.356, 2.252], [-4.718, 2.724, 2.919], [-3.145, 5.448, 2.919], [-1.573, 2.724, 2.919], [0.0, 5.448, 2.919], [0.0, 0.0, 2.919], [1.573, 2.724, 2.919], [3.145, 5.448, 2.919], [-4.716, 2.725, 4.803], [-3.145, 5.447, 4.804], [-1.572, 2.724, 4.799], [0.001, 5.448, 4.806], [0.001, 0.001, 4.8], [1.572, 2.724, 4.806], [3.149, 5.449, 4.805], [-6.292, 3.629, 5.393], [3.146, 3.63, 5.393], [-3.142, 3.629, 5.401], [-1.574, 6.36, 5.392], [-1.568, 0.912, 5.399], [-0.007, 3.628, 5.397], [1.574, 6.358, 5.39], [-1.576, 6.364, 7.335], [1.579, 6.365, 7.334], [-6.297, 3.629, 7.337], [-1.561, 0.919, 7.345], [3.148, 3.631, 7.34], [-3.139, 3.626, 7.349], [-0.019, 3.623, 7.344], [0.0, 5.449, 7.998], [3.159, 5.458, 8.008], [1.564, 2.723, 8.008], [-3.137, 5.442, 8.029], [-4.723, 2.736, 8.034], [-1.576, 8.172, 8.061], [-1.584, 2.716, 8.096], [0.009, 5.441, 9.848], [3.181, 5.461, 9.866], [1.559, 2.724, 9.866], [-3.137, 5.438, 9.894], [-4.729, 2.757, 9.901], [-1.565, 8.169, 9.94], [-1.595, 2.715, 9.996], [3.149, 3.649, 10.406], [1.587, 6.367, 10.416], [-0.003, 3.645, 10.499], [-1.546, 6.33, 10.512], [-6.308, 3.647, 10.536], [-3.178, 3.644, 10.595], [-1.563, 0.876, 10.633], [1.624, 6.3, 12.246], [2.994, 3.591, 12.266], [0.19, 3.719, 12.382], [-1.464, 6.142, 12.379], [-6.239, 3.878, 12.45], [-3.488, 3.859, 12.519], [-1.466, 0.601, 12.565], [-0.076, 2.049, 14.027], [-4.946, 2.414, 13.973], [-1.652, 4.27, 13.974], [-3.229, 6.31, 13.997], [2.905, 5.386, 13.984], [0.334, 5.564, 14.108], [-1.121, 7.718, 14.536], [-2.516, 2.159, 14.708], [2.122, 3.113, 14.83], [-0.085, 1.388, 16.363], [1.695, 6.107, 16.068], [-3.034, 4.937, 16.05], [-0.34, 4.109, 16.08], [-5.237, 3.383, 16.202], [4.255, 4.978, 16.086], [2.128, 3.288, 17.508], [-2.533, 2.32, 17.44], [-0.993, 6.929, 17.375], [-6.52, 3.71, 18.328], [2.942, 5.522, 18.269], [-1.709, 4.676, 18.202], [-0.213, 2.839, 18.325], [-4.929, 1.867, 18.224], [-3.329, 6.458, 18.243], [-1.01, 0.533, 19.114], [0.602, 5.099, 19.112], [-4.096, 4.159, 18.688]]}, "structure_relaxed_in_r2scan": {"lattice_angstrom": [[6.291, 5.448, 0.0], [-7.864, 2.724, 0.0], [1.765, 0.226, 35.782]], "species": ["Al", "Al", "Al", "Al", "Al", "Al", "Al", "Al", "Al", "Cu", "Cu", "Cu", "Cu", "Cu", "Al", "Al", "Cu", "Al", "Cu", "Al", "Al", "Al", "Al", "Al", "N", "N", "N", "N", "N", "N", "N", "Al", "Al", "Ga", "Ga", "Ga", "Ga", "Ga", "N", "N", "N", "N", "N", "N", "N", "Ga", "Ga", "Al", "Al", "Al", "Al", "Al", "Al", "Al", "N", "N", "N", "N", "N", "N", "N", "Ga", "Ga", "Ga", "Ga", "Ga", "Ga", "Ga", "N", "N", "N", "N", "N", "N", "N", "Al", "Al", "Al", "Al", "Al", "Al", "Al", "N", "N", "N", "N", "N", "N", "N", "Ga", "Ga", "Ga", "Ga", "Ga", "Ga", "Ga", "N", "N", "N", "N", "N", "N", "N", "Al", "Al", "Al", "Al", "Al", "Al", "Al", "N", "N", "N", "N", "N", "N", "N", "Ga", "Ga", "Ga", "Ga", "Ga", "Ga", "Ga", "N", "N", "N", "N", "N", "N", "N", "Al", "Al", "Al", "Al", "Al", "Al", "Al", "N", "N", "N", "N", "N", "N", "N", "Al", "Al", "Al", "Al", "Al", "Al", "Al", "Cu", "Cu", "Cu", "Cu", "Cu", "Cu", "Al", "Al", "Al", "Al", "Al", "Al", "Al", "Al", "Al", "Al", "Al", "Al", "Cu", "Cu", "Cu", "Cu", "Cu", "Cu", "Al", "Al", "Al"], "cartesian_positions_angstrom": [[-1.72, 7.538, -15.361], [-3.288, 3.034, -15.334], [0.928, 6.662, -15.344], [-0.684, 2.113, -15.312], [-3.782, 5.77, -15.363], [1.423, 3.949, -15.308], [-5.918, 3.96, -14.445], [-1.192, 4.834, -13.973], [3.513, 5.735, -13.922], [-1.964, 2.582, -13.125], [-0.398, 7.083, -13.102], [-0.367, 0.724, -13.155], [-3.579, 4.439, -13.126], [1.149, 5.278, -13.02], [-2.755, 6.666, -12.902], [-4.336, 2.14, -12.942], [2.722, 3.499, -12.802], [0.362, 3.002, -12.851], [-5.956, 3.847, -12.137], [0.038, 5.475, -10.629], [-1.608, 2.704, -10.605], [-0.009, -0.011, -10.602], [-3.186, 5.428, -10.506], [3.116, 5.411, -10.566], [-0.034, 3.652, -9.944], [-6.31, 3.643, -9.873], [-1.562, 6.339, -9.969], [-1.596, 0.884, -9.975], [1.588, 6.344, -9.883], [-3.124, 3.64, -9.862], [3.16, 3.65, -9.83], [-4.691, 2.726, -10.338], [1.589, 2.787, -10.373], [-1.564, 6.353, -7.988], [-1.58, 0.901, -7.993], [-3.125, 3.638, -7.913], [1.577, 6.337, -7.924], [3.161, 3.645, -7.888], [1.56, 2.738, -7.279], [-4.717, 2.723, -7.28], [6.276, 5.439, -7.293], [-0.007, 5.448, -7.279], [-1.564, 2.705, -7.279], [-3.126, 5.454, -7.264], [3.156, 5.461, -7.257], [-6.305, 3.635, -7.895], [-0.024, 3.644, -7.963], [-4.717, 2.724, -5.381], [-3.137, 5.45, -5.375], [-1.568, 2.717, -5.385], [-0.004, 5.448, -5.384], [-0.007, -0.004, -5.391], [1.566, 2.73, -5.38], [3.15, 5.454, -5.372], [-6.294, 3.632, -4.816], [3.146, 3.632, -4.809], [-3.142, 3.63, -4.81], [-1.57, 6.359, -4.803], [-1.569, 0.907, -4.802], [-0.003, 3.634, -4.806], [1.571, 6.356, -4.807], [-6.291, 3.632, -2.846], [3.145, 3.632, -2.846], [-3.145, 3.632, -2.846], [-1.573, 6.356, -2.846], [-1.573, 0.908, -2.846], [0.0, 3.632, -2.846], [1.573, 6.356, -2.846], [-4.718, 2.724, -2.178], [-3.145, 5.448, -2.178], [-1.573, 2.724, -2.178], [0.0, 5.448, -2.178], [0.0, 0.0, -2.178], [1.573, 2.724, -2.178], [3.145, 5.448, -2.178], [-4.718, 2.724, -0.286], [-3.145, 5.448, -0.286], [-1.573, 2.724, -0.286], [0.0, 5.448, -0.286], [0.0, 0.0, -0.286], [1.573, 2.724, -0.286], [3.145, 5.448, -0.286], [-6.291, 3.632, 0.286], [3.145, 3.632, 0.286], [-3.145, 3.632, 0.286], [-1.573, 6.356, 0.286], [-1.573, 0.908, 0.286], [0.0, 3.632, 0.286], [1.573, 6.356, 0.286], [-6.291, 3.632, 2.252], [3.145, 3.632, 2.252], [-3.145, 3.632, 2.252], [-1.573, 6.356, 2.252], [-1.573, 0.908, 2.252], [0.0, 3.632, 2.252], [1.573, 6.356, 2.252], [-4.718, 2.724, 2.919], [-3.145, 5.448, 2.919], [-1.573, 2.724, 2.919], [0.0, 5.448, 2.919], [0.0, 0.0, 2.919], [1.573, 2.724, 2.919], [3.145, 5.448, 2.919], [-4.718, 2.725, 4.812], [-3.146, 5.447, 4.813], [-1.573, 2.725, 4.808], [-0.0, 5.448, 4.816], [0.001, 0.002, 4.808], [1.57, 2.724, 4.816], [3.148, 5.449, 4.815], [-6.292, 3.63, 5.386], [3.146, 3.632, 5.386], [-3.143, 3.63, 5.391], [-1.575, 6.361, 5.382], [-1.567, 0.913, 5.387], [-0.007, 3.629, 5.39], [1.575, 6.359, 5.382], [-1.576, 6.365, 7.339], [1.58, 6.368, 7.343], [-6.297, 3.63, 7.347], [-1.56, 0.92, 7.347], [3.15, 3.63, 7.351], [-3.14, 3.624, 7.355], [-0.021, 3.62, 7.356], [0.0, 5.45, 7.97], [3.162, 5.46, 7.982], [1.566, 2.724, 7.989], [-3.133, 5.44, 8.005], [-4.724, 2.737, 8.015], [-1.576, 8.172, 8.039], [-1.588, 2.713, 8.072], [0.008, 5.437, 9.842], [3.186, 5.46, 9.862], [1.564, 2.73, 9.876], [-3.135, 5.44, 9.896], [-4.733, 2.755, 9.913], [-1.565, 8.174, 9.944], [-1.6, 2.715, 10.005], [3.164, 3.656, 10.368], [1.588, 6.362, 10.375], [-0.014, 3.642, 10.445], [-1.54, 6.335, 10.486], [-6.309, 3.648, 10.508], [-3.183, 3.648, 10.57], [-1.561, 0.879, 10.613], [1.614, 6.207, 12.214], [2.955, 3.608, 12.253], [0.238, 3.758, 12.338], [-1.467, 6.136, 12.365], [-6.228, 3.941, 12.434], [-3.512, 3.891, 12.505], [-1.473, 0.587, 12.559], [-0.096, 2.112, 14.017], [-4.938, 2.365, 13.911], [-1.652, 4.248, 13.949], [-3.214, 6.341, 13.971], [2.915, 5.422, 14.003], [0.29, 5.61, 14.141], [-1.1, 7.799, 14.471], [-2.553, 2.177, 14.742], [2.117, 3.166, 14.881], [-0.055, 1.399, 16.354], [1.692, 5.992, 16.131], [-3.066, 4.954, 16.049], [-0.393, 4.094, 16.08], [-5.154, 3.294, 16.196], [4.283, 4.978, 16.11], [2.157, 3.27, 17.563], [-2.548, 2.305, 17.501], [-0.986, 6.923, 17.401], [-6.502, 3.697, 18.328], [2.963, 5.508, 18.32], [-1.712, 4.661, 18.209], [-0.216, 2.815, 18.354], [-4.929, 1.838, 18.267], [-3.309, 6.452, 18.29], [-0.991, 0.512, 19.188], [0.611, 5.072, 19.155], [-4.089, 4.154, 18.801]]}}], "run_times": ["structure search with the learned potential PET-MAD (179 atoms): 581 s on 16 vCPUs (Intel Xeon).", "r²SCAN relaxation in our DFT code (179 atoms): 246 s on 16 vCPUs (Intel Xeon).", "r²SCAN single point in our DFT code (179 atoms): 692 s on 16 vCPUs (AMD EPYC)."]}